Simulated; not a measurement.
{"formula": "CsVBr3", "space_group": "P6_3/mmc", "property": "lattice thermal conductivity", "of": {"temperature_K": 600}, "method": {"name": "the phonons' Boltzmann equation with three-phonon, four-phonon and isotope scattering but none by spins, and wave-like tunnelling between branches, on forces from r²SCAN+U+rVV10", "program": "The DFT code, phono3py 4.13 and FourPhonon 1.3, with our own scripts for the force constants", "known_error": "In our tests near 300 K, some in PBEsol, crystals that were too anharmonic for this method or had imaginary modes came out at 0.3 to 4 times the measured value."}, "notes": ["Wavevectors q are in the reciprocal axes of the conventional cell.", "The remaining notes are on the crystal's structure and ground state.", "In our tests on five chlorides and bromides, the gap in r²SCAN with a U was up to 1.5 eV too narrow.", "r²SCAN+U+rVV10 can choose the wrong magnetic order, or give one to a crystal that really has none."], "caution": "Some of these results are doubtful; see the notes after them.", "values": {"conductivity_W_per_m_K": null}, "structure": {"cell": {"a": 7.534, "c": 6.305}, "sites": [["Cs", "2c", "1/3", "2/3", 0.25], ["V", "2a", 0, 0, 0], ["Br", "6h", 0.8374, 0.6748, 0.25]], "relaxed_in": "r²SCAN+U+rVV10 (U = 1 eV on V)", "starting_structure": "a measured one from the Crystallography Open Database"}, "ground_state": {"method": "r²SCAN+U+rVV10", "program": "dft", "energy_above_hull_meV_per_atom": 0, "magnetic_order": "antiferromagnetic"}, "notes_on_the_results": {"notes": ["The conductivity isn't settled, since in displacements as large as thermal motion's at 600 K the cubic forces are 33.7% of the harmonic ones, and we trust force constants of the lattice at rest only up to 30%. The fitted force constants give no imaginary phonon.", "Its phonons' widths are on average 8.3% of their frequencies, where we trust this perturbation theory only up to 8%. Without four-phonon scattering, whose calculated rates are unsure once they are so high, the mean width would be 4.6%. The solution itself came to 0.49 W/(m K), as a mean over directions. That and the figures below may be far off, and count as no values. In our tests, crystals that were too anharmonic mostly came out at 0.4 to 0.9 times their measured conductivities, but CuI at 4 times. The force constants were fitted to the forces in 34 randomly displaced supercells, with Born charges found by perturbation theory with PBEsol+U, on the crystal as relaxed in that, with a U of 2.4 eV on V.", "By direction, the solution came to 0.29 W/(m K) in the plane of a and b, and 0.89 along c.", "The forces are those of the antiferromagnetic state that was calculated, at 0 K. Its spins then have less symmetry than the crystal, so the fit averages the force constants over their domains, and misses the harmonic forces by 0.6%. Heat that the spins carry is left out, and so is their scattering of phonons. That scattering would lower the lattice's part, above all where the spins are disordered. In our test at 300 K, MnF₂, MnO and MnTe, and NiO and Fe₂O₃ with a U, came out at 0.7 to 1.4 times their measured conductivities, but Cr₂O₃ at 3.4 times.", "The heat capacity is 1.33 MJ/(m³ K). In displacements as large as classical thermal motion's, the cubic forces are 34% of the harmonic ones. The strongest bonds set that figure, which says little of a loosely held atom. Over all the modes, most of which carry little heat, the phonons' widths are on average 8.3% of their frequencies, and would be 4.6% without four-phonon scattering. Four-phonon collisions make 32% of the scattering of those that carry the heat.", "Half of the heat is carried by phonons below 42 cm⁻¹, and nine tenths below 152, in a spectrum that reaches 255 and whose widest gap runs from 166 to 205. Half is carried by free paths of over 2.4 nm, in modes that hold 4.4% of the heat capacity. Half is carried by phonons that are faster than 1.5 km/s, and half by those that live longer than 1.4 ps. These medians follow whichever modes still carry the heat, so more scattering can raise them. Those figures are of the mean over directions. In the worst one, half of the heat is carried by modes that hold 0.51% of the heat capacity, and the carriers' velocities have a median component that way of 1.2 km/s, and their lifetimes a median of 3.2 ps. In the best, those are 4.8%, 1.3 km/s and 1.1 ps.", "By frequency, in steps of 25 cm⁻¹ from zero, the shares of the heat are 27, 26, 16, 12, 6, 3, 1, 0 and 5%, with 4% above 225. By branch, counted from the lowest at each wavevector, the first 6 carry 16, 19, 16, 1, 2 and 4%, and the other 24 together 43%.", "These are the 8 modes with the largest shares of the heat on this mesh of 891 wavevectors, each with its number of equivalent wavevectors, its frequency, speed and lifetime, and their joint share: branch 3 at q = (1/9, 0, 0), ×6, 16 cm⁻¹, 2.7 km/s, 12 ps, 3.9%; branch 2 at q = (1/9, 0, 1/11), ×12, 14 cm⁻¹, 1.8 km/s, 12 ps, 2.8%; branch 3 at q = (1/9, 0, 1/11), ×12, 19 cm⁻¹, 2.5 km/s, 5.5 ps, 2.4%; branch 2 at q = (1/9, 0, 0), ×6, 9 cm⁻¹, 1.6 km/s, 19 ps, 2.0%; branch 3 at q = (0, 0, 1/11), ×2, 15 cm⁻¹, 3.1 km/s, 12 ps, 1.5%; branch 2 at q = (1/9, 1/9, 1/11), ×12, 17 cm⁻¹, 2.2 km/s, 5.1 ps, 1.4%; branch 1 at q = (1/9, 0, 1/11), ×12, 11 cm⁻¹, 1.5 km/s, 8.2 ps, 1.3%; branch 3 at q = (1/9, 0, 2/11), ×12, 31 cm⁻¹, 2.6 km/s, 3.1 ps, 1.2%. The modes nearest Γ also stand for the longer waves that the mesh misses, so their shares, and those of the lowest frequencies, depend on the mesh. The four-phonon rates are sampled at random, so the lifetime and share of a mode that is scattered mostly that way can be far off.", "It would be 59% higher without four-phonon scattering, the same with one isotope of each element, and 1% lower by relaxation times, which treat every collision as resisting the flow. Tunnelling between modes gives 20% of it, or 0.10 W/(m K), which is left out of the shares of the heat above. Our own correction for the longest sound waves, which phono3py's mesh samples poorly, gives 5% of the conductivity. In grains of 100 nm, whose walls scatter every phonon, it is 0.47 W/(m K), or 96% as much. That includes 0.10 W/(m K) of tunnelling, which was calculated again with the walls' scattering added to the modes' widths. Of the heat in those grains, tunnelling aside, half is carried below 49 cm⁻¹ and nine tenths below 157, and the lowest three branches carry 48%. With tunnelling, the conductivity within such a grain is 0.27 W/(m K) along a, 0.27 along b and 0.86 along c. Tunnelling isn't calculated again for the mean values without four-phonon scattering and with one isotope of each element, but is held at 0.10 W/(m K).", "By the fitted force constants, the lowest optical mode at Γ is 43 cm⁻¹, moving the atoms mostly along c, with 100% of its kinetic energy on Cs; and the lowest mode of the waves that double the cell, at M, is 21 cm⁻¹, moving the atoms mostly along c, with 77% of its kinetic energy on Br and 16% on V. Under 40 cm⁻¹ the fit can be off by tens of cm⁻¹, and can hide a weak instability. A mode can be low because its atoms are heavy, so these shares needn't show which atom is held most loosely.", "At 600 K its phonons are strongly damped. Heat then also shifts their frequencies, which is left out, and can change the value by a third or more.", "A separate calculation of its harmonic spectrum, by frozen waves, found no imaginary mode at its own wavevectors."]}, "run_times": {"this_property": ["Drawing of randomly displaced supercells: 1 s on 4 vCPUs (AMD EPYC).", "r²SCAN+U+rVV10 single point, 38 runs (spin-polarised): from 14 s (60 atoms, 2 k-points) to 87 s (100 atoms, 6 k-points) on 16 vCPUs (AMD EPYC), summing to 20 min.", "PBEsol+U single point (20 atoms, 18 k-points, spin-polarised): 16 s on 4 vCPUs (AMD EPYC).", "PBEsol+U single point (20 atoms, 64 k-points, spin-polarised): 15 s on 16 vCPUs (AMD EPYC).", "PBEsol+U relaxation (20 atoms, 18 k-points, spin-polarised, 4 steps): 11 s on 16 vCPUs (AMD EPYC).", "PBEsol+U single point with band energies, 2 runs (20 atoms, 64 k-points, spin-polarised): 27 s (bands at 34 k-points) and 29 s (bands at 48 k-points) on 16 vCPUs (AMD EPYC).", "PBEsol+U DFPT permittivity and Born charges with their ground state (20 atoms, 24 k-points, further k-points of its own for the field's response, spin-polarised): 51 s on 16 vCPUs (AMD EPYC).", "phono3py and FourPhonon, phonon Boltzmann transport with three-phonon scattering and randomly sampled four-phonon processes, after a fit of force constants to given forces (10 atoms, 891 three-phonon q-points): 3.1 min on 16 vCPUs (AMD EPYC).", "Together these used 6.7 vCPU-hours."]}}